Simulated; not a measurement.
{"formula": "LaYb4O(BO3)3", "space_group": "Cm", "property": "band gap", "method": {"name": "HSE06, without phonons or spin–orbit coupling, but for the values that name the coupling", "program": "dft", "known_error": "In our tests on two compounds of divalent ytterbium, HSE06's gap without spin–orbit coupling was 0.3 and 0.85 eV narrower than the measured one."}, "notes": ["The change that spin–orbit coupling makes to the gap is from HSE06 made self-consistent with it.", "HSE06 puts ytterbium's filled 4f levels too high, so a gap that starts from them is too narrow, and far too narrow with the coupling.", "Coordinates of k are in the reciprocal axes of the conventional cell.", "The remaining notes are on the crystal's structure and ground state.", "r²SCAN binds trivalent Yb too weakly, by about 0.6 eV for each Yb atom beyond its usual error, and divalent YbCl₂ by 0.4, in our tests against measurement.", "r²SCAN puts ytterbium's filled 4f states too high, so the real gap may be much wider than r²SCAN's."], "structure": {"cell": {"a": 8.161, "b": 16.042, "c": 3.66, "beta": 101.53}, "sites": [["La", "2a", -0.0027, 0, -0.0072], ["Yb", "4b", 0.1447, 0.3864, 0.3251], ["Yb", "4b", 0.2689, 0.1802, 0.6593], ["B", "2a", 0.3859, 0, 0.7005], ["B", "4b", 0.4531, 0.3035, 0.085], ["O", "2a", 0.2134, 0, 0.6065], ["O", "2a", 0.8141, 0, 0.4085], ["O", "4b", 0.0956, 0.1494, 0.0831], ["O", "4b", 0.2996, 0.3293, 0.8832], ["O", "4b", 0.4634, 0.2295, 0.2786], ["O", "4b", 0.471, 0.075, 0.7488]], "relaxed_in": "r²SCAN", "starting_structure": "a guess, made by putting other elements into another crystal's structure, and relaxing or resizing it with learned potentials"}, "values": {"band_gap_eV": 1.57, "gap_type": "direct", "valence_top_at": "Γ", "conduction_bottom_at": "Γ", "least_direct_gap_eV": 1.57, "band_gap_with_spin_orbit_eV": 1.01, "least_direct_gap_with_spin_orbit_eV": 1.01}, "ground_state": {"method": "r²SCAN", "program": "dft", "energy_above_hull_meV_per_atom": 54, "band_gap_eV": 0.07, "band_gap_with_spin_orbit_eV": 0.0, "magnetic_order": "none"}, "notes_on_the_results": {"notes": ["The valence bands are as high at the zone-boundary point k = (0.5, 0.5, 0), to within 0.01 eV.", "The remaining notes are on the crystal's structure and ground state.", "Spin–orbit coupling takes the ground state's density of states at the Fermi level from 0.00 to 1.49 per eV per atom."]}, "run_times": {"this_property": ["HSE06 single point with band energies, 3 runs (18 atoms): from 2.4 min (24 k-points, bands at 4 k-points) to 5.0 min (81 k-points, bands at 6 k-points) on 16 vCPUs, summing to 11 min.", "HSE06+SOC single point with band energies (18 atoms, 45 k-points, bands at 2 k-points): 9.6 min on 32 vCPUs (Intel Xeon).", "Together these used 8.1 vCPU-hours."]}}